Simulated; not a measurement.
{"fragment": "CH3C(CH2)N", "formula": "C3H5N", "face": "Mo(111)", "about": "Part of a network of reactions for the thermal atomic layer deposition of Mo on itself. The slab was cut from the crystal at rev-vdW-DF2's lattice (a = 3.149 Å), and is 9.7 Å thick, with its lowest 50% of atoms held. In rev-vdW-DF2 its surface energy is 8% above that of the lowest face that was tried, (110). In rev-vdW-DF2's tests of this slab with Cl, CO and an adatom, a finer k-mesh than the energies' moved an energy of adsorption by up to 0.03 eV (1.5%), a wider cell (where the site was the same) by 0.010 eV (0.6%), and more held layers by 0.06 eV (3.7%), where the percentages are of those energies' mean size.", "method": "Plane-wave PAW DFT. rev-vdW-DF2 made the structures and vibrations, from starts that learned potentials proposed, and r²SCAN+rVV10, optB88-vdW and RPBE are single points on those structures. optB88-vdW is close kin to rev-vdW-DF2, so their agreement shows little, and RPBE has no dispersion, so it binds large fragments too weakly. A star marks what is adsorbed. Each fragment is alone in its cell on a clean face, where a film that grows is crowded and rough. Energies are electronic, with no zero-point energy unless they say so. The slab is Mo84, with its lowest 42 atoms held, in a cell of 1.20 nm² by 27.5 Å, with a dipole correction. Its k-mesh is 2×2 shifted for structures and 3×3 shifted for energies, which are extrapolated from a Gaussian smearing of 0.2 eV. Each energy had a search for lower electronic states. rev-vdW-DF2's also tested for a magnet, and the other methods have spin only where it found one. Free molecules and solids were relaxed in rev-vdW-DF2 too, in cells and meshes of their own, and each method has one cutoff for them and the slab. Atoms count as bonded within 1.22 times the sum of their covalent radii plus 0.1 Å, and hollows of different stacking aren't told apart. Wavenumbers are with the slab held still, so by the reduced mass the stretch of a bond to one of its atoms is too low, by up to about half where that atom is much the lighter.", "search": "The learned potential PET-MAD relaxed 112 starts, which were made by docking it at random sites. It then tried 64 changes to the lowest. Another learned potential relaxed 144 more starts. DFT relaxed 5 of the proposed structures.", "known_errors": ["Against 9 binding energies of H, O and small molecules on Ru, Rh and Ir, derived from measurements, the mean absolute error was 0.33 eV (29% of the mean size) in rev-vdW-DF2, 0.49 (43%) in r²SCAN+rVV10, 0.33 (29%) in optB88-vdW and 0.29 (25%) in RPBE. In rev-vdW-DF2, all of them were too strong. RPBE's error is mostly that of NH₃ and two alkanes, which it binds too weakly or not at all. In rev-vdW-DF2, 7 differences between them of over 0.2 eV (0.61 on average) were 25% off, and 100% had the right sign. So rev-vdW-DF2 missed our pass mark (0.2 eV and 25%, with differences under 50% off and 85% right in sign). Trends between faces are barely tested. No measured case had a halogen, a precursor or a large ligand, or was on Mo or a compound.", "A random 75 early fragments were searched again, about three times as hard and from another seed. In rev-vdW-DF2 that found a state over 0.1 eV lower (3% of a mean formation energy) in 6 of them, by at most 0.8 eV. The larger ones among them had had about 50 to 65 starts on PET-MAD, where later ones have 112."], "first_starts_that_became_something_else_on_PET-MAD": {"cyclo[C(CH3)CH2N]*": 2}, "formation_energy_eV": {"reaction": "3 CH4(g) + NH3(g) → CH3C(CH2)N* + 5 H2(g)", "rev-vdW-DF2": 1.23, "r²SCAN+rVV10": 1.49, "optB88-vdW": 1.27, "RPBE": 2.83, "range": "1.60 eV, 94% of their mean size (0.26 eV without RPBE)", "signs": "agree"}, "in_rev-vdW-DF2": {"bonded": "C to 2 Mo; H to 1 Mo; C to 1 Mo; N to 4 Mo", "bonds_to_the_slab_Å": {"C1–Mo(s)": [2.38, 2.44], "H2–Mo(s)": [2.01], "C4–Mo(s)": [2.22], "N9–Mo(s)": [2.12, 2.12, 2.21, 2.31]}, "own_bonds_Å": {"C1–H2": 1.17, "C1–H3": 1.1, "C1–C4": 1.49, "C4–C5": 1.51, "C5–H6": 1.1, "C5–H7": 1.11, "C5–H8": 1.1, "C4–N9": 1.4}, "bader_charge_e": -1.46, "bader_charges_e": {"C1": -0.36, "H2": -0.08, "H3": 0.01, "C4": 0.22, "C5": 0.02, "H6": 0.01, "H7": 0.0, "H8": 0.01, "N9": -1.28}, "work_function_eV": {"clean": 4.27, "with_it": 3.98}, "d_band_centre_of_the_bonded_atoms_when_clean_eV": -0.16, "largest_move_of_a_slab_atom_Å": 0.15, "wavenumbers_cm-1": "107 150 168 205 261 319 356 442 505 549 621 812 942 970 1043 1091 1171 1245 1347 1378 1419 1428 2255 2890 2959 2968 3007", "poses_and_their_eV_above_it_on_the_structures_mesh": [["C to 2 Mo; H to 1 Mo; C to 1 Mo; N to 4 Mo", 0.0], ["C to 1 Mo; N to 2 Mo", 0.29], ["C to 1 Mo (×2); N to 2 Mo", 0.35]], "structure_Å": "C1 0.00 0.00 1.47; H2 0.33 -1.08 1.78; H3 -0.71 0.25 2.27; C4 1.23 0.85 1.55; C5 1.79 1.27 2.89; H6 2.59 2.01 2.77; H7 2.20 0.39 3.42; H8 1.00 1.70 3.52; N9 2.09 0.75 0.45; Mo(s) -1.07 0.43 -0.62; Mo(s) -0.14 -1.98 0.04; Mo(s) 0.65 2.38 0.05; Mo(s) 1.50 0.00 -1.43; Mo(s) 3.30 2.06 -0.68; Mo(s) 3.99 -0.49 0.00"}, "run_times": ["a search for a fragment's poses with the learned potential PET-MAD (93 atoms): 522 s on 16 vCPUs (AMD EPYC).", "relaxations with a learned potential, and not DFT (93 atoms): 26 s on one shared H100.", "rev-vdW-DF2 relaxation of a slab, 6 runs (84 to 93 atoms): 71 to 479 s each on 16 vCPUs (AMD EPYC, Intel Xeon).", "rev-vdW-DF2 single point on a slab, with a search for lower electronic states, 3 runs (84 to 93 atoms): 73 to 595 s each on 16 vCPUs (AMD EPYC, Intel Xeon).", "r²SCAN+rVV10 single point on a slab, with a search for lower electronic states, 2 runs (84 to 93 atoms): 220 to 342 s each on 16 vCPUs (AMD EPYC, Intel Xeon).", "optB88-vdW single point on a slab, with a search for lower electronic states, 2 runs (84 to 93 atoms): 70 to 104 s each on 16 vCPUs (AMD EPYC).", "RPBE single point on a slab, with a search for lower electronic states, 2 runs (84 to 93 atoms): 72 to 80 s each on 16 vCPUs (AMD EPYC).", "rev-vdW-DF2 force constants of an adsorbate by finite differences in the DFT code, 2 runs (93 atoms): 714 to 1,302 s each on 16 vCPUs (Intel Xeon)."]}